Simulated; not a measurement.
{"formula": "C22H26N4O2S2", "space_group": "P-1", "property": "effective masses", "method": {"name": "r²SCAN+rVV10 without spin–orbit coupling or phonons, as the bare bands' conductivity masses, averaged over each edge's carriers at 300 K", "program": "The DFT code and BoltzTraP2 26.3.1"}, "notes": ["A carrier's mass is the harmonic mean over directions.", "The distance to the next band is the least at one k-point, among the states within 0.1 eV of the edge.", "A density-of-states mass gives the effective density of states at 300 K, and can lie under the conductivity mass where a band isn't parabolic.", "Values are capped at 50 mₑ. A heavier mass is only rough, and the interpolation's noise can make it far too light.", "Coordinates of k are in the reciprocal axes of the conventional cell.", "The remaining notes are on the crystal's structure and ground state.", "In a crystal of molecules, the gap in r²SCAN+rVV10 was typically 35 to 45% narrower than by G₀W₀ in our tests."], "values": {"electron_mass_mₑ": 5.7, "electron_masses_by_direction_mₑ": {"at 5° from a": 2.3, "at 19° from the normal to the ac plane": 13, "at 19° from c": "over 50"}, "electron_density_of_states_mass_mₑ": 6.8, "effective_density_of_conduction_states_at_300_K_per_cm3": 4.4e+20, "conduction_bottom_at": "near k = (−0.02, 0.17, 0.14)", "distance_to_the_next_conduction_band_eV": 0.02, "hole_mass_mₑ": 34, "hole_masses_by_direction_mₑ": {"at 8° from a": 14, "at 10° from b": "over 50", "at 5° from the normal to the ab plane": "over 50"}, "hole_density_of_states_mass_mₑ": 12, "effective_density_of_valence_states_at_300_K_per_cm3": 1.1e+21, "valence_top_at": "near k = (−0.02, 0.17, 0.14)", "distance_to_the_next_valence_band_eV": 0.22}, "structure": {"cell": {"a": 4.685, "b": 9.956, "c": 11.182, "alpha": 96.64, "beta": 95.59, "gamma": 88.99}, "sites": [["C", "2i", 0.0312, 0.2198, 0.3772], ["C", "2i", 0.0323, 0.8106, 0.1061], ["C", "2i", 0.0614, 0.4294, 0.9855], ["C", "2i", 0.057, 0.5251, 0.6996], ["C", "2i", 0.1629, 0.4538, 0.3892], ["C", "2i", 0.1633, 0.6714, 0.0748], ["C", "2i", 0.1828, 0.7607, 0.7152], ["C", "2i", 0.2062, 0.3267, 0.4278], ["C", "2i", 0.2264, 0.6324, 0.7532], ["C", "2i", 0.3546, 0.9323, 0.2681], ["C", "2i", 0.3687, 0.8718, 0.776], ["H", "2i", 0.0667, 0.1211, 0.4083], ["H", "2i", 0.0807, 0.1545, 0.9749], ["H", "2i", 0.1207, 0.1933, 0.8265], ["H", "2i", 0.0958, 0.4241, 0.7252], ["H", "2i", 0.1587, 0.393, 0.0691], ["H", "2i", 0.2356, 0.4342, 0.9275], ["H", "2i", 0.2683, 0.636, 0.1574], ["H", "2i", 0.2956, 0.5382, 0.4299], ["H", "2i", 0.3292, 0.6816, 0.0143], ["H", "2i", 0.3317, 0.9681, 0.0952], ["H", "2i", 0.3731, 0.3091, 0.4985], ["H", "2i", 0.3758, 0.9498, 0.6132], ["H", "2i", 0.3983, 0.618, 0.8227], ["O", "2i", 0.455, 0.8773, 0.8841], ["N", "2i", 0.2476, 0.9112, 0.1532], ["N", "2i", 0.4418, 0.9659, 0.7032], ["S", "2i", 0.2526, 0.8494, 0.3794]], "relaxed_in": "r²SCAN+rVV10", "starting_structure": "a measured one from the Crystallography Open Database"}, "ground_state": {"method": "r²SCAN+rVV10", "program": "dft", "energy_above_hull_meV_per_atom": 147, "magnetic_order": "none"}, "notes_on_the_results": {"notes": ["Electrons, whose edge lies at a point near k = (−0.02, 0.17, 0.14): 2.33 mₑ at 5° from a, 12.8 at 19° from the normal to the ac plane and 53 at 19° from c, with a harmonic mean of 5.70. Their density-of-states mass, with all bands and valleys, is 6.79 mₑ. At the edge's own wavevector, the next band lies 0.10 eV higher. Among the states within 0.1 eV of the edge, that vertical distance falls to about 0.02 eV.", "Holes, whose edge lies at a point near k = (−0.02, 0.17, 0.14): 14.5 mₑ at 8° from a, 78 at 10° from b and 150 at 5° from the normal to the ab plane, with a harmonic mean of 33.8. Their density-of-states mass, with all bands and valleys, is 12.2 mₑ. At the edge's own wavevector, the next band lies 0.22 eV lower. Among the states within 0.1 eV of the edge, that vertical distance is no smaller.", "The remaining notes are on the crystal's structure and ground state.", "Its volume ends 6% smaller than in the measured structure from which it began. The calculation leaves out thermal and zero-point expansion."], "on_the_method": {"known_error": "We have no test on crystals of molecules or on bands as narrow as its electrons' and holes', whose masses depend strongly on the functional, and whose real carriers often hop as small polarons."}}, "run_times": {"this_property": ["r²SCAN+rVV10 single point with band energies, 6 runs (56 atoms, 20 k-points): from 4 s (bands at 2 k-points) to 2.0 min (bands at 320 k-points) on 16 vCPUs, summing to 4.1 min.", "BoltzTraP2, band interpolation and Boltzmann transport (56 atoms, 6 bands, 350 irreducible k-points): 5 s on 4 vCPUs (AMD EPYC).", "Together these used 66 vCPU-minutes."]}}